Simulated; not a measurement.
{"formula": "RbNaFe2Br8", "space_group": "C2/m", "property": "magnetic ground state among collinear orders", "method": {"name": "r²SCAN+U+rVV10 (U = 2.5 eV on Fe)", "program": "dft", "known_error": "On oxides and halides with a U in our tests, it told rightly whether a magnet has a net moment or is an antiferromagnet in 158 of 184, missed measured ordered moments by 0.3 μB on average, and gave an order to 10 of 11 that really have none. Its competing phases and elements may have used any of our builds. Put on one zero, their energies agreed within 0.13 meV per atom in nine of ten, but about one magnetic run in fifty ended in another state."}, "notes": ["The moments are spins alone, and a site's is that within a sphere whose radius is about 0.4 of its atom's shortest bond.", "A label such as Br1 counts that element's sites, in the structure's order.", "In our tests on five chlorides and bromides, the gap in r²SCAN with a U was up to 1.5 eV too narrow."], "caution": "Some of these results are doubtful; see the notes after them.", "structure": {"cell": {"a": 10.872, "b": 7.713, "c": 9.928, "beta": 99.39}, "sites": [["Rb", "2a", 0, 0, 0], ["Na", "2c", 0, 0, 0.5], ["Fe", "4i", 0.4051, 0, 0.7213], ["Br", "4i", 0.2673, 0, 0.5145], ["Br", "4i", 0.317, 0, 0.922], ["Br", "8j", 0.0363, 0.2538, 0.7249]], "relaxed_in": "r²SCAN+U+rVV10 (U = 2.5 eV on Fe)", "starting_structure": "a calculated one from the Alexandria database"}, "values": {"magnetic_order": "antiferromagnetic", "kind_of_order_is_decided_in_this_method": true, "net_moment_μB_per_formula_unit": 0.0, "site_moments_μB": {"Fe": [3.89, -3.89], "Br1": [0.14, -0.14], "Br2": [0.13, -0.13], "Br3": [0.12, -0.12]}, "list_of_orders": [{"order": "the ground state's order (spins opposed in all of the Fe–Fe pairs at 5.15 Å, none at 5.58 Å and half at 6.38 Å)", "energy_meV_per_magnetic_atom": -4.8}, {"order": "spins opposed in all of the Fe–Fe pairs at 5.15 Å, all at 5.58 Å and half at 6.38 Å", "energy_meV_per_magnetic_atom": -4.2}, {"order": "spins opposed in none of the Fe–Fe pairs at 5.15 Å, none at 5.58 Å and half at 6.38 Å", "energy_meV_per_magnetic_atom": -3.8}, {"order": "spins opposed in none of the Fe–Fe pairs at 5.15 Å, all at 5.58 Å and half at 6.38 Å", "energy_meV_per_magnetic_atom": -3.3}, {"order": "parallel spins", "energy_meV_per_magnetic_atom": 0}]}, "ground_state": {"method": "r²SCAN+U+rVV10", "program": "dft", "energy_above_hull_meV_per_atom": 34}, "notes_on_the_results": {"notes": ["By their coarse meshes of k-points, the list's energies can be several meV off.", "Spins are opposed in all of the Fe–Fe pairs at 5.15 Å and in none at 5.58 Å. The spins form (1 1 −1) layers 2.0 to 3.5 Å apart, two up and two down.", "This is the lowest state found from 18 collinear starts. The list's distances and energies, per Fe, are from rougher runs with fewer k-points, on the structure relaxed from parallel spins. With the full k-points, and relaxed only where that promised a gain, this state lies 4.7 meV per Fe below parallel spins. Relaxing this order promised next to no gain, so its structure is the one to which the parallel start relaxed. The list leaves out further states, from −2.0 up."]}}